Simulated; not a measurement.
{"formula": "Ti3Pd2Cu", "space_group": "Cmmm", "property": "Bader charges", "method": {"name": "r²SCAN, with Bader's analysis of the density", "program": "our DFT code", "known_error": "In our tests on over 100 crystals, our DFT code's and VASP's mean charges of an element differed by 0.01 e in the median, and by about 0.3 e at most, in perchlorates, where our DFT code's match a calculation with all the electrons."}, "notes": ["A Bader charge is not an oxidation state: in a salt it's usually smaller, and in an alloy it also counts how the atoms share the space.", "Our own script averages the atoms' charges, and gives any maximum of the density on a bond between two like atoms of a non-metal or metalloid to those atoms.", "Electrons between the atoms, as in an electride, count as an atom's unless the density has a maximum there.", "The remaining notes are on the crystal's structure and ground state.", "r²SCAN can give a metal moments that are too large, or that the real one lacks, and can choose the wrong order."], "structure": {"cell": {"a": 3.923, "b": 11.841, "c": 3.876}, "sites": [["Ti", "2a", 0, 0, 0], ["Ti", "4i", 0, 0.336, 0], ["Pd", "4j", 0, 0.1638, 0.5], ["Cu", "2c", 0.5, 0, 0.5]], "relaxed_in": "r²SCAN", "starting_structure": "a calculated one from the Alexandria database"}, "values": {"mean_charges_e": {"Ti": 1.18, "Pd": -1.35, "Cu": -0.83}, "mean_basin_volumes_Å3": {"Ti": 11.1, "Pd": 20.5, "Cu": 15.9}}, "ground_state": {"method": "r²SCAN", "program": "our DFT code", "energy_above_hull_meV_per_atom": 66, "magnetic_order": "antiferromagnetic"}, "run_times": {"this_property": ["Our DFT code, r²SCAN single point with Bader charges (12 atoms, 768 k-points, spin-polarised): 47 s on 16 vCPUs (AMD EPYC)."]}}